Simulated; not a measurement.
{"formula": "Mn2TaO5", "space_group": "Cmcm", "property": "lattice thermal conductivity", "of": {"temperature_K": 300}, "method": {"name": "harmonic phonons by finite displacements in r²SCAN+U", "program": "Our DFT code for the forces and phonopy 4.13 for the interpolation, with our own scripts for the force constants and sums", "known_error": "In our tests of r²SCAN, 11 of 136 crystals with a measured structure had an imaginary mode, and in 7 crystals whose lowest mode was at 20i to 73i cm⁻¹, VASP's lay within 9 cm⁻¹ of it."}, "notes": ["The electrons are smeared by 0.15 eV, which weakens any anomaly that comes from the Fermi surface.", "r²SCAN can invent an imaginary mode in a magnetic metal: in our test it gave a stable ferromagnet (hcp Co) a large one, in two programs.", "The k-points can move a metal's low modes far: in our tests a denser mesh raised one by half in one metal, and made a large imaginary one real in another.", "Wavevectors q are in the reciprocal axes of the conventional cell. After ≡ comes the shortest equivalent one.", "The values leave out spin–orbit coupling.", "The remaining notes are on the crystal's structure and ground state.", "r²SCAN+U can choose the wrong magnetic order, or give one to a crystal that really has none."], "caution": "Some of these results are doubtful; see the notes after them.", "structure": {"cell": {"a": 3.813, "b": 10.196, "c": 10.484}, "sites": [["Mn", "8f", 0, 0.1443, 0.0547], ["Ta", "4c", 0, 0.8346, 0.25], ["O", "4c", 0, 0.2838, 0.25], ["O", "8f", 0, 0.0349, 0.623], ["O", "8f", 0, 0.292, 0.5842]], "relaxed_in": "r²SCAN+U (U = 1.7 eV on Mn)", "starting_structure": "a calculated one from the Alexandria database"}, "values": {"conductivity_W_per_m_K": null}, "ground_state": {"method": "r²SCAN+U", "program": "our DFT code", "energy_above_hull_meV_per_atom": 88, "magnetic_order": "ferromagnetic", "kind_of_order_is_decided_in_this_method": false}, "notes_on_the_results": {"notes": ["No conductivity was calculated, since the Boltzmann equation needs every phonon to be real.", "The imaginary modes weren't calculated again with more k-points, although too few can make one where the bands are steep.", "There are imaginary modes at 6 of the 6 wavevectors that were calculated. The lowest calculated mode is 289i cm⁻¹ at q = (1, 0, 1/2) ≡ (0, 1, 1/2). It has 96% of its kinetic energy on O. O moves furthest. So the crystal, as calculated, would distort at 0 K.", "The remaining notes are on the crystal's structure and ground state.", "The crystal comes out as a metal with its U, which suits insulators: a U favours moments, and an order of charges or orbitals that would open a gap can be missed."]}, "run_times": {"this_property": ["Our DFT code, r²SCAN+U single point, 66 runs (spin-polarised): from 19 s (16 atoms, 192 k-points) to 1.9 min (32 atoms, 96 k-points) on 16 vCPUs, summing to 69 min.", "phonopy, phonon spectrum and thermal properties from given force constants (16 atoms): 2 s on 4 vCPUs (AMD EPYC).", "phonopy, phonon density of states from given force constants (16 atoms): 1 s on 4 vCPUs (AMD EPYC).", "Together these used 18 vCPU-hours."]}}